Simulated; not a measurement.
{"material": "amorphous Al₄₀Si₃₀Y₃₀ oxynitride with 12% N", "nominal_atomic_percent": {"Al": 15.65, "N": 7.31, "O": 53.58, "Si": 11.73, "Y": 11.73}, "how_its_cells_were_made": "The learned potential PET-MAD-S 1.6 cooled 6 melts of about 100 atoms (starting temperature 3700 to 4200 K) at 81 to 93 K/ps, with its pressure corrected to DFT's, to 45% of their starting temperature, and then to 300 K in a few ps. VASP, in r²SCAN+rVV10 without spin, then relaxed each glass's atoms and volume at 0 K. Springs kept the hot anions from pairing. So fast a quench leaves more disorder than a real glass has, and the composition may really crystallise or unmix.", "cell": "Number 4 of 6. One cell's values scatter about the glass's.", "atoms_in_the_cell": {"Al": 15, "N": 7, "O": 54, "Si": 12, "Y": 12}, "structure": {"method": "A learned potential's quench, last relaxed in r²SCAN+rVV10 by our DFT code.", "cubic_cell_side_angstrom": 10.757, "positions_angstrom": {"Al": [[8.86, 1.67, 4.16], [7.14, 2.83, 6.92], [0.47, 10.6, 2.64], [6.16, 8.37, 9.23], [4.67, 10.13, 0.48], [3.85, 1.78, 5.61], [8.78, 7.02, 5.1], [0.46, 9.02, 8.39], [2.35, 9.66, 6.48], [2.57, 4.4, 4.43], [4.84, 7.3, 1.26], [4.61, 5.65, 3.35], [1.06, 8.2, 0.65], [4.88, 2.98, 2.77], [1.13, 1.94, 4.31]], "N": [[9.66, 0.07, 3.61], [8.08, 5.88, 3.93], [0.54, 0.87, 1.11], [4.76, 1.65, 4.01], [0.7, 10.23, 6.99], [0.34, 9.39, 10.17], [6.11, 10.06, 4.15]], "O": [[3.89, 5.46, 5.0], [0.76, 3.32, 7.84], [9.82, 8.04, 7.93], [5.92, 6.73, 2.63], [4.56, 7.22, 8.51], [1.78, 0.46, 3.7], [2.33, 8.6, 8.06], [1.42, 5.12, 9.56], [0.96, 5.11, 4.14], [6.89, 1.44, 8.11], [4.85, 2.55, 6.82], [5.89, 4.23, 8.36], [8.33, 8.0, 2.42], [4.65, 5.64, 0.43], [7.83, 3.38, 10.34], [5.48, 7.66, 5.46], [3.41, 6.69, 2.49], [6.03, 4.23, 3.35], [8.9, 10.64, 0.57], [8.86, 3.19, 7.36], [7.31, 1.65, 5.42], [4.97, 2.7, 1.07], [3.36, 4.43, 7.86], [4.5, 9.35, 9.62], [3.51, 4.14, 2.9], [7.94, 8.5, 5.45], [6.82, 4.28, 5.82], [7.12, 7.23, 8.16], [9.95, 1.29, 9.56], [7.18, 9.86, 9.1], [8.71, 10.72, 7.0], [4.36, 8.98, 1.74], [8.73, 3.49, 3.96], [8.91, 5.8, 9.25], [4.07, 2.4, 9.41], [2.52, 8.7, 4.99], [2.41, 2.82, 5.22], [3.46, 0.16, 6.01], [7.36, 1.43, 3.02], [10.36, 7.6, 4.69], [0.71, 6.55, 1.47], [10.65, 3.63, 0.74], [8.08, 5.57, 1.36], [1.17, 9.02, 2.24], [1.22, 5.58, 6.85], [2.35, 2.95, 0.61], [10.43, 2.13, 5.28], [3.44, 0.59, 0.53], [2.62, 7.64, 10.52], [8.91, 6.06, 6.59], [6.19, 0.07, 0.82], [6.15, 9.86, 6.8], [0.84, 2.9, 2.87], [6.21, 7.64, 0.07]], "Si": [[1.72, 4.67, 8.06], [7.37, 4.39, 4.3], [3.73, 2.11, 0.23], [7.25, 10.65, 7.68], [6.32, 0.99, 4.22], [0.89, 2.46, 1.29], [6.38, 8.98, 5.43], [4.54, 3.34, 8.2], [8.73, 6.85, 8.04], [7.56, 6.63, 2.48], [3.42, 8.16, 9.18], [10.37, 0.1, 10.67]], "Y": [[9.75, 3.82, 9.49], [7.47, 1.25, 10.34], [10.35, 4.4, 6.03], [10.07, 4.96, 2.39], [9.92, 9.6, 5.49], [6.75, 5.31, 10.3], [10.42, 1.37, 7.44], [1.51, 7.31, 3.69], [5.21, 6.0, 6.76], [7.73, 10.01, 2.26], [3.72, 10.03, 3.68], [2.56, 5.35, 0.7]]}}, "density": {"method": "The volume that VASP's r²SCAN+rVV10 gave after the learned potential's quench.", "known_error": "It was 4% from the measured density (root mean square) in 45 oxide glasses and dense films.", "g_per_cm3": 3.7}, "thermal_conductivity": {"method": "Calculated by the harmonic theory of Allen and Feldman, in r²SCAN+rVV10 without spin, by our plane-wave PAW DFT code. That relaxed the cell's atoms again at its volume, to 0.003 eV/Å, and found its force constants by perturbation theory, at 500 eV and Γ. They were interpolated to 4×4×4 wavevectors, with the long-ranged forces of the Born charges. A mode's diffusivity sums its couplings to the others by the heat flux, and we gave that sum's delta function a Gaussian's standard deviation of 1.4 meV, which is four spacings of the lower half of the modes. The modes have Bose–Einstein statistics, and the structure is frozen at every temperature. Anharmonicity, the long free paths of sound waves, any electrons' heat and a film's interfaces are left out.", "known_error": "It usually reads low, and it failed its check on films. For about 55 bulk oxide glasses at room temperature, it gave a median 0.8 of the measured value, and 0.65 to 1.1 for eight in ten. About a quarter of those were measured as diffusivities, which we multiplied by our own heat capacities. For 19 oxide and nitride films the median was 0.8 too, but that range was 0.5 to 1.6, and it predicted the changes between one laboratory's films no better than assuming none. In–Zn and In–Ga–Zn oxides read 0.45 to 0.75, and no oxide of Hf or Zr could be checked. Other temperatures are nearly unchecked, and the cold values can be much lower still, as Si₃N₄'s was at 100 K.", "at_300_k_w_per_m_k": 0.935, "along_x_y_and_z_at_300_k_w_per_m_k": [0.905, 0.944, 0.955], "by_temperature_w_per_m_k": {"100 K": 0.444, "150 K": 0.633, "200 K": 0.768, "250 K": 0.865, "300 K": 0.935, "400 K": 1.03, "500 K": 1.08, "600 K": 1.11}}, "dielectric_response": {"method": "Perturbation theory in r²SCAN+rVV10 by our DFT code, on a shifted 2×2×2 mesh, with the ions' part from the harmonic modes at Γ. One soft mode can dominate that part in a cell.", "known_error": "These weren't themselves checked against measurements. In 356 oxide cells both constants were a median 2% above those of a method in VASP, whose static constant erred by about 25% against measured oxides. That one was 1.6 to 1.8 times too high for five of nine films with much La or Zr, and only 0.4 to 0.6 of the four highest measured constants, those of Nb₂O₅, SrTa₂O₆, LaLuO₃ and a bismuth borate.", "electronic_dielectric_constant": 3.17, "static_dielectric_constant": 9.84, "mean_born_charges_e": {"Al": 2.75, "N": -2.29, "O": -1.99, "Si": 3.19, "Y": 3.65}}, "run_times": ["r²SCAN+rVV10 relaxation, perturbation theory with a field and Allen–Feldman sums in our DFT code (100 atoms): 453 s on 16 vCPUs (AMD EPYC)."]}